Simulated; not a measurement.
{"formula": "Ca3AgO4", "space_group": "Pm-3m", "property": "optical response and colour of a metal", "method": {"name": "r²SCAN", "program": "dft", "known_error": "In our tests on 21 metals, its reflectance near 633 nm missed the measured one by 4 percentage points in the median, but by 19 to 28 in copper, TiN and AuAl₂, and in an earlier test by 38 in VN."}, "notes": ["The spectrum is that of independent particles, without local fields or spin–orbit coupling. The free electrons' damping isn't calculated, but taken as 0.1 eV. The transitions between bands are smeared by 0.1 eV, and their lifetimes, which would smooth peaks and dips, are left out.", "A reflectance is a flat surface's at normal incidence, and the colour is that of its mirror reflection in daylight. They and ε are means over polarisations. The film is free-standing and has that mean ε, and the sunlight is AM1.5G. The sphere is far smaller than the wavelength, and a value for a range is a mean over photon energy. The dip is the lowest clear local minimum from 390 to 750 nm, and its place is only rough.", "The lowest plasmon is taken as the first energy at which ε₁ rises through zero with an ε₂ under 2, or under 5 if that zero is sharp. The strongest peak of energy loss can lie far higher."], "caution": "The crystal's structure or ground state is in some doubt; see the notes after the results.", "structure": {"cell": {"a": 4.745}, "sites": [["Ag", "1a", 0, 0, 0], ["Ca", "3c", 0, 0.5, 0.5], ["O", "1b", 0.5, 0.5, 0.5], ["O", "3d", 0.5, 0, 0]], "relaxed_in": "r²SCAN", "starting_structure": "a calculated one from the Open Quantum Materials Database"}, "values": {"unscreened_plasma_energy_of_free_electrons_eV": 3.28, "lowest_plasmon_eV": 1.92, "interband_onset_eV": null, "width_of_clear_window_above_plasmon_eV": 2.55, "reflectance_percent": {"450 nm": 4, "550 nm": 1, "633 nm": 14, "650 nm": 25}, "permittivity_at_633_nm": {"ε1": 0.15, "ε2": 0.41}, "dip_in_reflectance": {"wavelength_nm": 560, "reflectance_percent": 1}, "interband_ε2": {"0.5 eV": 10, "0.75 eV": 8.1, "1 eV": 3.2, "1.25 eV": 1.2, "1.5 eV": 0.6, "2 eV": 0.26, "3 eV": 0.28, "5 eV": 2.3}, "colour_CIELAB": {"L*": 19, "a*": 38, "b*": -5, "C*": 38}, "sunlight_absorbed_by_an_opaque_piece_percent": 55, "daylight_through_a_10_nm_film_percent": 96, "absorption_of_a_small_sphere_in_water_um2_per_um3": {"400 to 700 nm": 4.4, "700 to 1350 nm": 43}, "mean_interband_ε2_from_800_to_2500_nm": 4.4}, "ground_state": {"method": "r²SCAN", "program": "dft", "energy_above_hull_meV_per_atom": 8, "magnetic_order": "none"}, "notes_on_the_results": {"notes": ["With the transitions between bands, the lowest plasmon lies at 1.92 eV, where the mean ε₁ rises through zero and ε₂, with the free electrons' part, is 0.43.", "Up to 8 eV, the mean ε₂ of the transitions between bands has local peaks of 10 at 0.6 eV and 2.6 at 6.4 eV. It is already over 1 at 0.3 eV, the lowest energy that is looked at, so no onset is given. But it falls under 1 higher up. Counting only energies below 5 eV, it stays there longest from 1.32 eV, and that stretch ends at 4.47 eV. It stays under 1 from the plasmon up to 4.47 eV, which is a clear window of 2.55 eV.", "Between 0.5 and 5 eV, a small sphere of it in water absorbs with its most prominent peak at 1.43 eV, where its cross-section for each volume is 140 μm² per μm³ and ε is −3.4 + 1.1i. The sphere's plasmon needs ε₁ near −3.5 and a small ε₂.", "The remaining notes are on the crystal's structure and ground state.", "By the formula's charges, there are holes on its Ag or its anions, which r²SCAN may spread too far. So the real crystal may have moments or a gap, as most other salts with such holes do in our calculations."]}, "run_times": {"this_property": ["r²SCAN single point with independent-particle optics (8 atoms, 9×9×9 k-mesh, 49 empty bands): 5.5 min on 4 vCPUs (AMD EPYC)."]}}